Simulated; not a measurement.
{"material": "Fm-3m TaN(100) on R-3m Bi(0001)", "family": "joints between two conductors", "design": {"substrate": "Bi", "film": "TaN Fm-3m", "fit": 1}, "method": "One abrupt interface between two stoichiometric slabs in vacuum, at 0 K, with the film strained to the substrate. Indices are on the axes of each space group's standard setting. Each crystal was relaxed beforehand in r²SCAN+rVV10 in VASP. The learned potential PET-MAD ranked its faces and endings, and with D3 chose the arrangement, and but for magnetic metals and some other magnets set the film's thinning and inner displacements and each slab's far face, which DFT holds as they are. r²SCAN+rVV10 in our DFT code (PAW, 480 eV, dipole correction) relaxed up to 6 Å on each side of the interface, and the same atoms of each slab alone, for up to three pairs of endings. The values are those of the pair with the highest work of separation less the cost of its two cuts, which is the potential's less what the bare slabs gain in DFT.", "check_against_measurements": {"summary": "The works were compared with published values for 30 pairs. The 6 pairs of solid elements, whose values rest on estimated surface energies, were 0.27 J/m² off (root mean square), but the 24 of a metal on a carbide, nitride or boride, mostly measured as liquid drops and then raised by 28% (the median by which the solid metals' calculated surface energies exceed their liquids' measured surface tensions), were 1.3 J/m² too high on average, and their differences hardly beat predicting none (1.15 against 1.26 J/m²). The work functions of 41 faces, nearly all of elements, were 0.31 eV off, and 0.11 eV too low on average. Works between other compounds, and the distance, are unchecked. About a fifth of the library was added after this comparison: most of its magnets, ordered alloys and semimetals, every crystal of over 24 atoms, and those with Pr, Nd or a noble gas.", "properties": {"work of separation": {"bar": "missed, with an error in a change of 1.18 J/m², against a bar of 0.45 and 1.44 for predicting no change", "least_change_taken_as_resolved": "1.45 J/m²"}, "contact potential": {"bar": "missed, with an error in a change of 0.41 eV, against a bar of 0.30 and 0.82 for predicting no change", "least_change_taken_as_resolved": "0.45 eV"}}}, "warnings": ["Nothing tests how far the two crystals would react in time, or whether this interface could be grown. Other faces, endings or oxygen contents can give very different values."], "caution": "Some of these results are doubtful; see the notes after them.", "substrate": {"formula": "Bi", "space_group": "R-3m", "lattice_lengths_A": [4.524, 4.524, 12.052], "face": "(0001)", "cells_in_the_ending": 1, "outer_planes_before_relaxing": "Bi, Bi at 1.6 Å", "bare_work_function_eV": 4.11}, "film": {"formula": "TaN", "space_group": "Fm-3m", "lattice_lengths_A": [4.389, 4.389, 4.389], "face": "(100)", "cells_in_the_ending": 1, "outer_planes_before_relaxing": "TaN, TaN at 2.2 Å", "on_the_relaxed_bare_face": "each element's outermost atom lies at a depth of 0.0 Å for N and 0.4 Å for Ta", "note": "The lattice lengths are the unstrained crystal's, and the bare levels the strained film's.", "bare_work_function_eV": 3.05}, "fit": "9 cells of TaN(100) on 5 of Bi(0001), with [001] along [1-210], in 88.6 Å² and 138 atoms; the film is strained by +3.1% and −0.8% in the plane and −0.2% along its normal", "values": {"work_of_separation_J_per_m2": 0.84, "shortest_distance_across_A": 2.93, "contact_potential_eV": -1.06}, "standard_errors": {}, "definitions": {"work_of_separation_J_per_m2": "The energy to part the interface into two relaxed slabs, with the film still strained.", "shortest_distance_across_A": "The shortest distance between an atom of the substrate and one of the film.", "contact_potential_eV": "The film's work function less the substrate's, on the bare faces that join."}, "search": ["the learned potential PET-MAD, with D3's dispersion, relaxed 32 placings, and has a work of separation of 0.87 J/m² for this one", "Bi ends, before relaxing and in one cell of its face, in Bi, Bi at 1.6 Å", "TaN ends, before relaxing and in one cell of its face, in TaN, TaN at 2.2 Å"], "other_endings": [], "bonding": "shortest distance across 2.93 Å (Ta–Bi, the film's atom first); contacts within 1.17 times their covalent radii and 0.7 Å of both atoms' shortest: Ta–Bi 9.0 per nm² at 2.93–3.46 Å", "structure": {"cell_A": [[4.524, 0.0, 0.0], [-2.262, 19.588, 0.0], [0.0, 0.0, 38.4]], "symbols": "Bi Bi Bi Bi Bi Bi Bi Bi Bi Bi Bi Bi Bi Bi Bi Bi Bi Bi Bi Bi Bi Bi Bi Bi Bi Bi Bi Bi Bi Bi Ta N Ta N Ta N Ta N Ta N Ta N Ta N Ta N Ta N Ta N Ta N Ta N Ta N Ta N Ta N Ta N Ta N Ta N Ta N Ta N Ta N Ta N Ta N Ta N Ta N Ta N Ta N Ta N Ta N Ta N Ta N Ta N Ta N Ta N Ta N Ta N Ta N Ta N Ta N Ta N Ta N Ta N Ta N Ta N Ta N Ta N Ta N Ta N Ta N Ta N Ta N Ta N Ta N Ta N", "substrate_atoms": 30, "positions_from_the_learned_potential_A": [[-0.01, 2.62, 7.29], [2.25, 3.92, 8.89], [2.26, 1.3, 11.44], [0.01, 2.62, 13.03], [2.29, 19.25, 16.96], [2.3, 1.64, 17.16], [2.26, 6.53, 7.29], [-0.01, 7.84, 8.89], [-0.0, 5.22, 11.44], [2.26, 6.55, 13.05], [2.28, 3.98, 15.26], [0.03, 5.03, 17.05], [-0.01, 10.45, 7.29], [2.25, 11.76, 8.89], [2.26, 9.14, 11.44], [0.0, 10.43, 13.03], [-0.03, 7.89, 15.87], [2.23, 9.48, 17.2], [2.26, 14.37, 7.29], [-0.01, 15.68, 8.89], [-0.0, 13.06, 11.44], [2.25, 14.36, 13.0], [2.25, 11.74, 15.25], [0.0, 12.94, 16.93], [-0.01, 18.29, 7.29], [4.52, 0.01, 8.89], [2.26, 16.98, 11.44], [-0.0, 18.28, 13.06], [-0.03, 15.52, 15.3], [2.22, 16.12, 17.2], [-0.15, 10.8, 30.77], [2.12, 10.81, 31.11], [2.31, 10.81, 28.85], [0.06, 10.82, 28.63], [-0.1, 10.8, 26.44], [2.13, 10.8, 26.6], [2.12, 10.82, 24.39], [-0.18, 10.82, 24.28], [0.15, 10.82, 22.12], [2.45, 10.81, 22.19], [2.16, 10.77, 20.07], [-0.07, 10.79, 19.91], [-0.15, 15.16, 30.77], [2.12, 15.16, 31.11], [2.31, 15.17, 28.85], [0.06, 15.17, 28.63], [-0.1, 15.16, 26.44], [2.13, 15.16, 26.6], [2.11, 15.16, 24.38], [-0.19, 15.15, 24.28], [0.15, 15.15, 22.13], [2.44, 15.16, 22.18], [2.17, 15.14, 20.04], [-0.05, 15.14, 19.93], [2.11, 12.98, 30.77], [-0.14, 12.98, 31.11], [0.05, 12.99, 28.85], [2.32, 12.99, 28.63], [2.16, 12.98, 26.44], [-0.13, 12.98, 26.6], [0.16, 12.98, 24.38], [2.47, 12.99, 24.28], [2.13, 12.98, 22.1], [-0.16, 12.99, 22.15], [0.09, 12.95, 20.01], [2.31, 12.96, 19.88], [-0.15, 19.51, 30.77], [2.12, 19.51, 31.11], [-2.21, 19.52, 28.85], [0.06, 19.52, 28.63], [-0.1, 19.51, 26.44], [2.13, 19.51, 26.6], [2.12, 19.53, 24.37], [-0.2, 19.48, 24.29], [0.17, 19.52, 22.15], [-2.07, 19.49, 22.17], [2.21, 19.52, 19.99], [-0.0, 19.48, 19.98], [2.11, 17.33, 30.77], [-0.14, 17.34, 31.11], [0.05, 17.34, 28.85], [2.32, 17.34, 28.63], [2.16, 17.33, 26.44], [-0.13, 17.33, 26.6], [0.17, 17.32, 24.39], [2.48, 17.34, 24.33], [2.13, 17.34, 22.19], [-0.16, 17.33, 22.2], [0.15, 17.3, 20.12], [2.37, 17.35, 20.06], [2.11, 4.28, 30.77], [-0.14, 4.28, 31.11], [0.05, 4.29, 28.85], [2.32, 4.29, 28.63], [2.16, 4.27, 26.44], [-0.13, 4.27, 26.6], [0.19, 4.34, 24.4], [2.48, 4.24, 24.28], [2.17, 4.28, 22.1], [-0.11, 4.24, 22.2], [0.14, 4.34, 20.05], [2.37, 4.27, 19.89], [-0.15, 2.1, 30.77], [2.12, 2.1, 31.11], [2.31, 2.11, 28.85], [0.06, 2.11, 28.63], [-0.1, 2.1, 26.44], [2.13, 2.1, 26.6], [2.44, 2.05, 24.41], [0.2, 2.15, 24.29], [-0.12, 2.05, 22.11], [2.13, 2.11, 22.22], [2.38, 2.11, 20.05], [0.09, 2.14, 19.92], [2.11, 8.63, 30.77], [-0.14, 8.63, 31.11], [0.05, 8.64, 28.85], [2.32, 8.64, 28.63], [2.16, 8.63, 26.44], [-0.13, 8.63, 26.6], [0.17, 8.66, 24.39], [2.48, 8.64, 24.33], [2.13, 8.63, 22.2], [-0.17, 8.63, 22.21], [0.15, 8.66, 20.13], [2.38, 8.58, 20.05], [-0.15, 6.45, 30.77], [2.12, 6.45, 31.11], [2.31, 6.46, 28.85], [0.06, 6.46, 28.63], [-0.1, 6.45, 26.44], [2.13, 6.45, 26.6], [2.12, 6.44, 24.39], [-0.19, 6.5, 24.3], [0.17, 6.44, 22.17], [2.48, 6.46, 22.2], [2.21, 6.43, 20.13], [-0.01, 6.52, 19.97]], "relaxed_positions_A": [[-0.01, 2.62, 7.29], [2.25, 3.92, 8.89], [2.26, 1.3, 11.44], [0.01, 2.61, 13.05], [2.58, 19.4, 16.92], [2.58, 1.77, 17.2], [2.26, 6.53, 7.29], [-0.01, 7.84, 8.89], [-0.0, 5.22, 11.44], [2.25, 6.59, 13.06], [2.43, 4.04, 15.27], [0.16, 5.14, 17.0], [-0.01, 10.45, 7.29], [2.25, 11.76, 8.89], [2.26, 9.14, 11.44], [0.01, 10.44, 13.06], [-0.14, 7.87, 15.63], [2.1, 9.29, 17.2], [2.26, 14.37, 7.29], [-0.01, 15.68, 8.89], [-0.0, 13.06, 11.44], [2.24, 14.36, 13.04], [2.2, 11.7, 15.39], [-0.02, 12.99, 16.98], [-0.01, 18.29, 7.29], [4.52, 0.01, 8.89], [2.26, 16.98, 11.44], [0.0, 18.3, 13.08], [-0.11, 15.52, 15.38], [2.11, 16.27, 17.25], [0.15, 10.89, 30.79], [2.42, 10.89, 31.13], [2.62, 10.9, 28.87], [0.36, 10.9, 28.65], [0.2, 10.89, 26.46], [2.44, 10.89, 26.63], [2.47, 10.89, 24.35], [0.17, 10.92, 24.33], [0.56, 10.9, 22.18], [2.91, 10.93, 22.21], [2.51, 10.84, 20.13], [0.31, 10.92, 20.02], [0.15, 15.24, 30.79], [2.42, 15.24, 31.13], [2.62, 15.25, 28.87], [0.36, 15.25, 28.65], [0.2, 15.24, 26.46], [2.44, 15.24, 26.63], [2.49, 15.24, 24.39], [0.22, 15.23, 24.28], [0.51, 15.23, 22.07], [2.82, 15.25, 22.21], [2.42, 15.25, 20.05], [0.17, 15.25, 19.89], [2.41, 13.06, 30.79], [0.16, 13.07, 31.13], [0.36, 13.07, 28.87], [2.62, 13.07, 28.65], [2.46, 13.06, 26.46], [0.17, 13.06, 26.63], [0.53, 13.07, 24.44], [2.83, 13.07, 24.33], [2.51, 13.08, 22.17], [0.25, 13.06, 22.21], [0.4, 13.16, 20.06], [2.62, 13.05, 19.96], [0.15, 19.59, 30.79], [2.42, 19.59, 31.13], [-1.9, 19.6, 28.87], [0.36, 19.6, 28.65], [0.2, 19.59, 26.46], [2.44, 19.59, 26.63], [2.5, 19.64, 24.34], [0.2, 19.56, 24.34], [0.57, 19.63, 22.18], [-1.61, 19.55, 22.2], [2.53, 19.58, 20.06], [0.34, 19.59, 20.04], [2.41, 17.42, 30.79], [0.16, 17.42, 31.13], [0.36, 17.43, 28.87], [2.62, 17.43, 28.65], [2.46, 17.41, 26.46], [0.17, 17.42, 26.63], [0.54, 17.38, 24.44], [2.82, 17.45, 24.35], [2.53, 17.44, 22.19], [0.26, 17.44, 22.22], [0.47, 17.34, 20.11], [2.72, 17.44, 20.04], [2.41, 4.36, 30.79], [0.16, 4.36, 31.13], [0.36, 4.37, 28.87], [2.62, 4.37, 28.65], [2.46, 4.36, 26.46], [0.17, 4.36, 26.63], [0.58, 4.43, 24.43], [2.86, 4.34, 24.3], [2.55, 4.37, 22.12], [0.28, 4.28, 22.23], [0.45, 4.5, 20.08], [2.69, 4.41, 19.88], [0.15, 2.18, 30.79], [2.42, 2.18, 31.13], [2.62, 2.19, 28.87], [0.36, 2.19, 28.65], [0.2, 2.18, 26.46], [2.44, 2.18, 26.63], [2.8, 2.17, 24.45], [0.56, 2.24, 24.33], [0.23, 2.08, 22.16], [2.5, 2.2, 22.27], [2.66, 2.27, 20.08], [0.38, 2.23, 20.01], [2.41, 8.71, 30.79], [0.16, 8.71, 31.13], [0.36, 8.72, 28.87], [2.62, 8.72, 28.65], [2.46, 8.71, 26.46], [0.17, 8.71, 26.63], [0.54, 8.77, 24.45], [2.82, 8.7, 24.34], [2.53, 8.79, 22.19], [0.26, 8.7, 22.23], [0.54, 8.72, 20.13], [2.8, 8.69, 20.04], [0.15, 6.53, 30.79], [2.42, 6.54, 31.13], [2.62, 6.54, 28.87], [0.36, 6.54, 28.65], [0.2, 6.53, 26.46], [2.44, 6.53, 26.63], [2.53, 6.5, 24.4], [0.27, 6.6, 24.31], [0.49, 6.49, 22.11], [2.81, 6.59, 22.22], [2.55, 6.54, 20.16], [0.33, 6.62, 19.88]], "largest_force_eV_per_A": 0.062}, "notes_on_the_results": {"warnings": ["Bi has few states at its Fermi level, which its faces, strain or doping can therefore move, and it's calculated without spin–orbit coupling.", "The joined cell has rearranged, moving an atom of Bi in Bi by 1.5 Å, and another search could end elsewhere."]}, "run_times": ["structure search with the learned potential PET-MAD and D3 (138 atoms): 207 s on 16 vCPUs (AMD EPYC).", "r²SCAN+rVV10 relaxation of a slab in our DFT code, 4 runs (30 to 138 atoms): 34 to 3,063 s each on 16 vCPUs (AMD EPYC, Intel Xeon).", "r²SCAN+rVV10 single point of a slab in our DFT code, 2 runs (108 to 138 atoms): 210 to 425 s each on 60 vCPUs (AMD EPYC, Intel Xeon).", "r²SCAN+rVV10 single point of a slab in our DFT code (30 atoms): 80 s on 16 vCPUs (Intel Xeon)."]}